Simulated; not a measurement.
{"formula": "YbPO4", "space_group": "I4_1/amd", "property": "a calculation that gave no result", "of": "the optical frequencies, with the atoms that move in each", "method": {"name": "lattice dynamics at Γ, starting from the crystal as relaxed in LAK", "program": "VASP 6.6.1", "in_general": "The harmonic frequencies at the zone centre of the primitive cell are calculated in the ground state's own method and magnetic order, for a metal or an insulator. They leave out the longitudinal shift, anharmonicity and the rest of the zone, so they can't show that a crystal is stable. Against 15 or more crystals' measurements, r²SCAN's and HSE06's highest frequency was typically 2 or 3% off, more if soft. Our DFT code gives the force constants, or VASP the forces on displaced atoms, from which our own scripts take them. The scripts impose the crystal's symmetry and the acoustic sum rule, and find the modes."}, "notes": ["Its times may leave out other runs that it had begun."], "structure": {"origin_choice": 2, "cell": {"a": 6.862, "c": 6.009}, "sites": [["Yb", "4a", 0, 0.75, 0.125], ["P", "4b", 0, 0.25, 0.375], ["O", "16h", 0, 0.0749, 0.215]], "relaxed_in": "LAK", "starting_structure": "a measured one from the Crystallography Open Database"}, "notes_on_the_results": {"notes": ["It was stopped before it finished."]}, "run_times": {"this_calculation": ["VASP, LAK single point (12 atoms, 108 k-points, spin-polarised, light settings): 17 min on 4 vCPUs (AMD EPYC).", "VASP, LAK single point, 3 runs (24 atoms, spin-polarised): from 2.1 h (48 k-points, light settings) to 6.1 h (108 k-points) on 16 vCPUs (AMD EPYC), summing to 14 h.", "The learned potential PET-OMat, finite-difference Hessian to precondition DFT's relaxation, 3 runs: from 11 s (24 atoms) to 17 s (48 atoms) on 4 vCPUs, summing to 42 s.", "VASP, LAK relaxation, unfinished (48 atoms, 2×2×2 k-mesh, spin-polarised): 6.3 h on 16 vCPUs (Intel Xeon).", "VASP, LAK relaxation, unfinished (24 atoms, 81 k-points, spin-polarised): 5.0 h on 32 vCPUs (AMD EPYC).", "VASP, LAK single point, unfinished (48 atoms, 54 k-points, spin-polarised): 6.3 h on 16 vCPUs (AMD EPYC).", "VASP, LAK relaxation (24 atoms, 32 k-points, spin-polarised, 9 steps): 6.7 h on 16 vCPUs (AMD EPYC).", "VASP, LAK single point with band energies (24 atoms, 81 k-points, bands at 123 k-points, spin-polarised): 5.3 h on 16 vCPUs (AMD EPYC).", "VASP, LAK forces in one displaced cell for Γ phonons, unfinished (24 atoms, 90 k-points, spin-polarised): 4.0 h on 16 vCPUs (Intel Xeon).", "Together these used 840 vCPU-hours."]}}